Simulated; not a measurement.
{"formula": "LaZr2Co9", "space_group": "R-3m", "property": "electric field gradients and quadrupole couplings", "method": {"name": "r²SCAN", "program": "dft", "known_error": "In our tests on 74 crystals, none a known magnet or with a U, 83 quadrupole couplings lay typically 10% from the measured ones, but small ones can be far off, and in four salts with nearly degenerate d orbitals Fe's Mössbauer splittings were mostly 1.6 to 3 times too large."}, "notes": ["The gradients are for atoms at rest. Vzz is the tensor's principal value of largest size. A coupling is the size of eQVzz/h, for the isotope's tabulated quadrupole moment Q (Stone, IAEA, INDC(NDS)-0833, 2021). A site's number counts its element's sites in the structure's order.", "The gradients are those of the magnetic state, whose order, uneven filling of the orbitals or slight distortion can give a site a gradient or an asymmetry that the structure's symmetry forbids. Where it makes a site's atoms differ, the largest is given. An NQR line leaves out the hyperfine field of that order, which would split it.", "The remaining notes are on the crystal's structure and ground state.", "r²SCAN puts the magnetic metals Cr, Fe and Co too low in energy beside many of their compounds, so one that has been made can seem unstable, most of all where that element is among its competing phases.", "r²SCAN can give a metal moments that are too large, or that the real one lacks, and can choose the wrong order."], "caution": "Some of these results are doubtful; see the notes after them.", "values": {"sites": {"La": {"Vzz_1e21_V_per_m2": 6.99, "asymmetry": 0.0, "isotope": "139La", "quadrupole_coupling_size_MHz": 34.8, "highest_NQR_line_MHz": 7.46}, "Zr": {"Vzz_1e21_V_per_m2": 3.09, "asymmetry": 0.0, "isotope": "91Zr", "quadrupole_coupling_size_MHz": 13.2, "highest_NQR_line_MHz": 3.95}, "Co1": {"Vzz_1e21_V_per_m2": -2.2, "asymmetry": 0.0, "Vzz_axis": "along c", "isotope": "59Co", "quadrupole_coupling_size_MHz": 22.4, "highest_NQR_line_MHz": 4.79}, "Co2": {"Vzz_1e21_V_per_m2": -3.1, "asymmetry": 0.0, "Vzz_axis": "along c", "isotope": "59Co", "quadrupole_coupling_size_MHz": 31.5, "highest_NQR_line_MHz": 6.75}, "Co3": {"Vzz_1e21_V_per_m2": -3.11, "asymmetry": 0.65, "Vzz_axis": "at 37° to its shortest bond (to Co)", "isotope": "59Co", "quadrupole_coupling_size_MHz": 31.6, "highest_NQR_line_MHz": 6.48}}}, "structure": {"cell": {"a": 4.996, "c": 23.624}, "sites": [["La", "3a", 0, 0, 0], ["Zr", "6c", 0, 0, 0.142], ["Co", "3b", 0, 0, 0.5], ["Co", "6c", 0, 0, 0.3284], ["Co", "18h", 0.1666, 0.8334, 0.2475]], "relaxed_in": "r²SCAN", "starting_structure": "a calculated one from the Alexandria database"}, "ground_state": {"method": "r²SCAN", "program": "dft", "energy_above_hull_meV_per_atom": 88, "magnetic_order": "ferromagnetic"}, "notes_on_the_results": {"notes": ["By Löwdin's projections, Co1's d orbitals hold 7.70 electrons, and dxy + dx²−y² − (dxz + dyz)/2 − dz² is +0.08, with z along the axis of Vzz; Co2's d orbitals hold 7.76 electrons, and dxy + dx²−y² − (dxz + dyz)/2 − dz² is +0.12, with z along the axis of Vzz; Co3's d orbitals hold 7.79 electrons, and dxy + dx²−y² − (dxz + dyz)/2 − dz² is +0.08, with z along the axis of Vzz. These counts move charge from anions to cations, so they compare only between sites with like neighbours, and to about 0.03 electron. A positive imbalance makes Vzz more positive, but uneven p orbitals, which aren't counted, often outweigh it.", "At La and Zr, a coarser mesh of k-points may change the gradient by up to a quarter, or by 0.04 × 10²¹ V/m² where it is small."]}, "run_times": {"this_property": ["r²SCAN single point with electric field gradients, 2 runs (12 atoms, spin-polarised): 32 s (500 k-points) and 64 s (1,323 k-points) on 16 vCPUs (AMD EPYC).", "r²SCAN single point (12 atoms, 500 k-points, spin-polarised): 34 s on 16 vCPUs (AMD EPYC).", "Together these used 35 vCPU-minutes."]}}